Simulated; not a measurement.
{"formula": "NbPt5Al4", "space_group": "Pmmm", "property": "optical response and colour of a metal", "method": {"name": "r²SCAN", "program": "dft", "known_error": "In our tests on 21 metals, its reflectance near 633 nm missed the measured one by 4 percentage points in the median, but by 19 to 28 in copper, TiN and AuAl₂, and in an earlier test by 38 in VN."}, "notes": ["The spectrum is that of independent particles, without local fields or spin–orbit coupling. The free electrons' damping isn't calculated, but taken as 0.1 eV. The transitions between bands are smeared by 0.1 eV, and their lifetimes, which would smooth peaks and dips, are left out.", "A reflectance is a flat surface's at normal incidence, and the colour is that of its mirror reflection in daylight. They and ε are means over polarisations. The film is free-standing and has that mean ε, and the sunlight is AM1.5G. The sphere is far smaller than the wavelength, and a value for a range is a mean over photon energy.", "The lowest plasmon is taken as the first energy at which ε₁ rises through zero with an ε₂ under 2, or under 5 if that zero is sharp. The strongest peak of energy loss can lie far higher. Over 8 eV ε₁ often grazes zero, so the plasmon can be many eV wide, and another zero could have counted. Its energy hasn't been tested against measurement."], "structure": {"cell": {"a": 2.823, "b": 3.142, "c": 16.679}, "sites": [["Nb", "1a", 0, 0, 0], ["Pt", "1h", 0.5, 0.5, 0.5], ["Pt", "2t", 0.5, 0.5, 0.1164], ["Pt", "2t", 0.5, 0.5, 0.3052], ["Al", "2q", 0, 0, 0.2083], ["Al", "2q", 0, 0, 0.4024]], "relaxed_in": "r²SCAN", "starting_structure": "a calculated one from the Alexandria database"}, "values": {"unscreened_plasma_energy_of_free_electrons_eV": 6.04, "least_unscreened_plasma_energy_over_polarisations_eV": 5.12, "polarisation_of_plasmon_and_onset": "along b", "lowest_plasmon_eV": 20.47, "interband_onset_eV": null, "reflectance_percent": {"450 nm": 48, "550 nm": 55, "633 nm": 63, "650 nm": 63}, "permittivity_at_633_nm": {"ε1": -9.5, "ε2": 13}, "interband_ε2": {"0.5 eV": 60, "0.75 eV": 47, "1 eV": 33, "1.25 eV": 26, "1.5 eV": 17, "2 eV": 11, "3 eV": 10, "5 eV": 8.6}, "plasmonic_quality_−ε1/ε2_at_633_nm": 0.76, "colour_CIELAB": {"L*": 79, "a*": 3, "b*": 8, "C*": 9}, "sunlight_absorbed_by_an_opaque_piece_percent": 35, "daylight_through_a_10_nm_film_percent": 35, "width_of_hyperbolic_range_eV": 0.0, "absorption_of_a_small_sphere_in_water_um2_per_um3": {"400 to 700 nm": 19, "700 to 1350 nm": 5.0}, "mean_interband_ε2_from_800_to_2500_nm": 35}, "ground_state": {"method": "r²SCAN", "program": "dft", "energy_above_hull_meV_per_atom": 97, "magnetic_order": "none"}, "notes_on_the_results": {"notes": ["The free electrons' plasma energy is 6.04 eV (5.1 along a, 7.4 along b and 5.3 along c). The plasmon is given for light polarised along b, where the crystal conducts best. That polarisation's ε₁ first rises through zero at 4.14 eV, but with an ε₂ of 6.5 that is too damped to count as a plasmon. The lowest zero that is sharp, or has little loss, is the plasmon at 20.47 eV.", "For light polarised along b, the ε₂ of the transitions between bands is already over 1 at 0.3 eV, the lowest energy that is looked at, so no onset is given. A clear window, in which it stays under 1 just above the plasmon, is looked for only where the plasmon lies under 5 eV.", "At 633 nm, by axis, ε is 1.3 + 11i along a, −12 + 15i along b and −18 + 12i along c. Depending on the polarisation, it reflects 41% along a, 68% along b and 78% along c, a contrast of 38 points by the unrounded values.", "The absorption of a small sphere of it in water has no strong, clear peak between 0.5 and 5 eV, but rises to 50 μm² per μm³ by 5 eV. The sphere's plasmon needs ε₁ near −3.5 and a small ε₂.", "From 1.87 eV to 4.13 eV, ε₁ is negative for one polarisation and positive for another, and that is the widest of several such stretches. But to count as hyperbolic it has to be larger in size than ε₂ in both, and no such range is 0.05 eV wide. Within that stretch it comes nearest at 2.62 eV, where ε is 4.9 + 11i along a, −4.9 + 10i along b and −3.3 + 12i along c."]}, "run_times": {"this_property": ["r²SCAN single point with independent-particle optics (10 atoms, 396 k-points, 198-point k-mesh for the optics, 137 bands, k·p interpolation between the k-points): 3.6 min on 4 vCPUs (Intel Xeon)."]}}